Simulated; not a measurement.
{"material": "amorphous Zr₈₁Y₁₉ oxynitride with 36% N", "family": "amorphous high-κ oxides", "design": {"base": "Zr", "second": "Y", "second_percent": 19, "third": null, "third_percent": 0, "fourth": null, "fourth_percent": 0, "nitrogen": 36}, "nominal_atomic_percent": {"N": 22.23, "O": 39.52, "Y": 7.27, "Zr": 30.98}, "method": "One cell of this glass, which learned potentials quenched from the melt and DFT then relaxed. One cell's values scatter about the glass's. Springs kept the hot anions from pairing. So fast a quench leaves more disorder than a real glass has, and the composition may really crystallise or unmix. VASP then calculated the cells in r²SCAN+rVV10 at one k-point, without spin. A cell counts as relaxed if no force is over 0.15 eV/Å. A learned potential proposes how the ions follow a strain or a field, and directions in which it slides are pinned. That can leave one cell's modulus a fifth too high. The moduli are Voigt's averages, an upper bound. Neighbours are counted within 1.32 times the cation's usual distance to its three nearest anions, and their means are over the cations. The mean bond length averages each kind of bond's median. The formation energy is from the elements' crystals and molecules, whose runs had their own cutoff and k-meshes, with no correction. The electrons' responses are plain r²SCAN's. The spectrum is of independent electrons on a finer mesh, with the empty bands raised by HSE06's shift. Tauc's line is fitted where α is 30,000 to 200,000 per cm, and no gap is given where it ends well below the cells' lowest transitions. The index is at 633 nm, from ε∞ in a finite field, with that spectrum's dispersion.", "check_against_measurements": {"summary": "Against measurements on dense films and bulk glasses of oxides and oxynitrides, this method's mean error, and its root-mean-square error in a change, were: density 1% low and 5% (45 cases); Young's modulus 18% low and 21% (29 cases); index 1% high and 3% (34 cases); dielectric constant κ 3% low and 37% (76 cases); Tauc gap 13% low and 23% (31 cases, and 1 with no value). Over amorphous materials of all sorts, they were 1% high and 2% for 50 bond lengths, and 1% high and 13% for 53 coordination numbers. No formation energy or thermal conductivity was compared.", "properties": {"density": {"bar": "met", "least_change_taken_as_resolved": "12%"}, "Young's modulus": {"bar": "missed, with an error in a change of 21% (23% among films), against a bar of 11% and 64% for predicting no change", "least_change_taken_as_resolved": "26%"}, "refractive index": {"bar": "missed, with an error in a change of 4.1% among films, against a bar of 3.5% and 19% for predicting no change", "least_change_taken_as_resolved": "7%"}, "dielectric constant κ": {"bar": "missed, with an error in a change of 37% (45% among films), against a bar of 15% and 90% for predicting no change", "least_change_taken_as_resolved": "57%"}, "Tauc gap": {"bar": "missed, with an error in a change of 23%, against a bar of 9% and 39% for predicting no change", "least_change_taken_as_resolved": "26%"}, "mean bond length": {"bar": "missed, with an error in a change of 2.7% among films, against a bar of 2% and 22% for predicting no change", "least_change_taken_as_resolved": "4%"}, "mean coordination number": {"bar": "missed, with an error in a change of 13% (15% among films), against a bar of 10% and 69% for predicting no change", "least_change_taken_as_resolved": "17%"}}}, "known_limit": "In the comparison with measurements, five of nine films with much La or Zr had a calculated κ of 1.6 to 1.8 times the measured one, though two of LaLuO₃ had a third too little. So a rise in κ that comes from adding either may not be real.", "atoms_in_the_cell": {"N": 23, "O": 40, "Y": 7, "Zr": 32}, "density_g_per_cm3": 5.518, "youngs_modulus_gpa": 133.416, "mean_coordination": 5.974, "mean_bond_length_angstrom": 2.189, "formation_energy_ev_per_atom": -2.915, "static_dielectric_constant": 29.95, "refractive_index": 2.461, "tauc_gap_ev": 3.186, "bulk_modulus_gpa": 125.222, "shear_modulus_gpa": 50.444, "electronic_dielectric_constant": 5.671, "hse06_gap_between_levels_at_gamma_ev": 3.366, "failures": [], "structure_from_the_learned_potential": {"cubic_cell_side_angstrom": 11.058, "positions_angstrom": {"N": [[0.148, 7.946, 0.269], [7.969, 0.674, 10.515], [7.158, 6.279, 2.787], [6.066, 10.424, 8.598], [8.93, 9.535, 6.741], [2.969, 2.591, 5.125], [0.086, 0.824, 0.667], [7.32, 10.149, 4.445], [0.374, 9.037, 5.495], [7.29, 6.476, 5.756], [8.871, 2.306, 8.396], [3.504, 6.721, 1.471], [4.017, 5.398, 7.933], [5.169, 8.801, 3.054], [7.864, 1.215, 2.545], [3.041, 0.215, 9.703], [6.864, 1.061, 6.447], [10.575, 10.029, 2.848], [6.904, 4.781, 8.403], [4.324, 2.651, 7.515], [9.081, 7.899, 4.196], [0.218, 2.544, 2.97], [9.949, 5.294, 8.988]], "O": [[2.923, 8.116, 4.783], [3.634, 7.89, 7.537], [0.817, 4.578, 0.401], [1.775, 9.423, 7.924], [5.613, 8.534, 5.834], [3.337, 3.024, 10.098], [4.915, 4.805, 2.962], [10.4, 5.805, 2.288], [4.139, 10.775, 6.52], [2.389, 9.502, 1.67], [4.604, 5.59, 5.278], [8.167, 3.806, 3.223], [10.574, 10.512, 9.384], [5.877, 2.252, 10.076], [5.282, 10.502, 0.659], [1.775, 6.287, 9.781], [8.044, 3.617, 5.717], [2.24, 4.626, 2.992], [9.718, 1.0, 4.668], [5.861, 2.861, 4.519], [10.1, 5.402, 5.891], [6.004, 7.642, 0.338], [8.314, 7.98, 9.374], [6.982, 4.461, 0.54], [8.745, 6.445, 0.254], [7.767, 9.411, 1.634], [5.824, 7.42, 8.769], [1.529, 3.878, 7.59], [1.313, 7.117, 3.063], [5.466, 1.928, 1.586], [2.834, 1.801, 1.478], [2.354, 10.696, 4.216], [3.531, 8.694, 10.187], [1.899, 5.816, 5.491], [9.296, 2.939, 0.676], [10.891, 7.679, 7.725], [0.704, 0.824, 6.956], [0.588, 2.552, 9.785], [5.01, 5.462, 10.435], [4.889, 0.483, 3.892]], "Y": [[7.058, 9.548, 10.507], [9.437, 7.999, 1.892], [4.016, 2.792, 3.086], [1.124, 1.315, 4.839], [0.266, 4.877, 4.056], [1.231, 10.045, 10.88], [2.202, 1.822, 8.35]], "Zr": [[4.974, 3.897, 9.006], [4.192, 8.74, 1.202], [1.25, 9.154, 3.491], [1.051, 2.618, 1.073], [4.816, 1.597, 5.885], [9.962, 0.976, 2.367], [6.934, 7.955, 4.086], [3.252, 6.215, 3.634], [3.74, 6.781, 9.497], [5.479, 6.666, 6.912], [9.321, 7.21, 6.087], [7.82, 1.87, 4.702], [6.763, 4.826, 4.365], [7.132, 6.242, 9.883], [3.109, 4.307, 6.378], [8.807, 4.785, 1.577], [9.412, 9.917, 4.652], [1.328, 6.422, 1.087], [8.716, 4.159, 7.576], [1.717, 7.814, 6.54], [9.891, 1.316, 10.005], [6.941, 10.039, 6.619], [0.722, 4.542, 9.336], [4.144, 1.363, 11.034], [6.415, 10.772, 2.557], [10.957, 10.083, 7.415], [7.009, 1.327, 8.632], [7.292, 2.232, 0.726], [4.19, 9.75, 4.661], [10.164, 7.277, 9.632], [5.589, 5.894, 1.41], [3.955, 9.887, 8.479]]}}, "structure_relaxed_by_dft": {"cubic_cell_side_angstrom": 11.066, "positions_angstrom": {"N": [[0.152, 7.955, 0.28], [7.973, 0.672, 10.538], [7.203, 6.248, 2.77], [6.062, 10.443, 8.616], [8.94, 9.579, 6.746], [2.972, 2.605, 5.118], [0.091, 0.847, 0.674], [7.317, 10.166, 4.46], [0.35, 9.04, 5.493], [7.31, 6.487, 5.744], [8.866, 2.303, 8.414], [3.508, 6.716, 1.447], [4.009, 5.404, 7.942], [5.16, 8.78, 3.074], [7.873, 1.209, 2.551], [3.024, 0.21, 9.721], [6.863, 1.072, 6.466], [10.592, 10.048, 2.848], [6.9, 4.794, 8.399], [4.31, 2.644, 7.528], [9.07, 7.92, 4.188], [0.246, 2.551, 2.972], [9.937, 5.316, 8.961]], "O": [[2.909, 8.131, 4.805], [3.639, 7.897, 7.562], [0.832, 4.586, 0.381], [1.778, 9.443, 7.895], [5.625, 8.536, 5.843], [3.339, 3.017, 10.112], [4.924, 4.821, 2.973], [10.418, 5.793, 2.287], [4.146, 10.783, 6.533], [2.404, 9.502, 1.677], [4.625, 5.598, 5.291], [8.166, 3.76, 3.243], [10.608, 10.543, 9.4], [5.883, 2.266, 10.087], [5.289, 10.49, 0.671], [1.765, 6.291, 9.78], [8.038, 3.637, 5.731], [2.259, 4.643, 2.954], [9.734, 1.015, 4.656], [5.867, 2.856, 4.526], [10.132, 5.41, 5.851], [6.014, 7.632, 0.346], [8.317, 7.989, 9.373], [6.98, 4.464, 0.535], [8.77, 6.452, 0.243], [7.759, 9.406, 1.646], [5.823, 7.42, 8.791], [1.526, 3.872, 7.594], [1.324, 7.118, 3.073], [5.484, 1.887, 1.595], [2.854, 1.798, 1.476], [2.351, 10.702, 4.224], [3.533, 8.698, 10.2], [1.916, 5.81, 5.472], [9.287, 2.962, 0.694], [10.888, 7.707, 7.726], [0.701, 0.827, 6.948], [0.581, 2.557, 9.783], [5.013, 5.46, 10.44], [4.889, 0.481, 3.902]], "Y": [[7.065, 9.543, 10.515], [9.437, 8.007, 1.893], [4.028, 2.787, 3.086], [1.137, 1.318, 4.839], [0.291, 4.849, 4.034], [1.239, 10.064, 10.914], [2.183, 1.811, 8.356]], "Zr": [[4.952, 3.9, 9.015], [4.205, 8.736, 1.204], [1.255, 9.161, 3.489], [1.076, 2.631, 1.068], [4.816, 1.605, 5.893], [9.979, 0.994, 2.378], [6.942, 7.955, 4.085], [3.261, 6.232, 3.649], [3.731, 6.786, 9.508], [5.481, 6.673, 6.924], [9.35, 7.197, 6.078], [7.836, 1.879, 4.717], [6.776, 4.822, 4.376], [7.147, 6.242, 9.88], [3.101, 4.314, 6.389], [8.772, 4.828, 1.628], [9.421, 9.924, 4.649], [1.34, 6.423, 1.096], [8.715, 4.152, 7.599], [1.716, 7.832, 6.555], [9.896, 1.323, 10.024], [6.947, 10.05, 6.622], [0.708, 4.548, 9.332], [4.158, 1.359, 11.04], [6.419, 10.804, 2.547], [10.948, 10.103, 7.423], [7.003, 1.32, 8.65], [7.308, 2.254, 0.73], [4.187, 9.759, 4.668], [10.168, 7.286, 9.648], [5.58, 5.875, 1.392], [3.954, 9.888, 8.483]]}}, "run_times": ["melt and quench on the learned potential PET-MAD-S 1.6 (with VASP's single points, to correct its pressure), 6 runs (97 to 102 atoms): 5,136 to 12,923 s each on 4 vCPUs (AMD EPYC, Intel Xeon).", "r²SCAN+rVV10 relaxation in VASP, 6 runs (97 to 102 atoms): 313 to 705 s each on 16 vCPUs (AMD EPYC).", "r²SCAN response to a field in VASP, 4 runs (97 to 102 atoms): 1,271 to 3,689 s each on 16 vCPUs (AMD EPYC, Intel Xeon).", "r²SCAN+rVV10 force constants in VASP, 4 runs (97 to 102 atoms): 554 to 747 s each on 16 vCPUs (AMD EPYC).", "r²SCAN+rVV10 elastic constants in VASP, 5 runs (99 to 102 atoms): 642 to 1,251 s each on 16 vCPUs (AMD EPYC, Intel Xeon).", "HSE06 levels in VASP, 4 runs (97 to 102 atoms): 213 to 367 s each on 16 vCPUs (AMD EPYC, Intel Xeon).", "r²SCAN optical spectrum in VASP, 4 runs (97 to 102 atoms): 640 to 1,468 s each on 16 vCPUs (AMD EPYC, Intel Xeon).", "r²SCAN+rVV10 elastic constants in VASP, with no result: 1,060 s on 16 vCPUs (AMD EPYC)."]}